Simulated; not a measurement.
{"title": "Selective deposition: binding and first reactions of HfCl₄ [hafnium tetrachloride] on amorphous Ta₂O₅ with 4.7 OH per nm²", "notation": "A star marks what is bound to the surface.", "series": [{"series": "Selective deposition: HfCl₄ [hafnium tetrachloride] on each surface", "what_changes": "the surface"}, {"series": "Selective deposition: each precursor on amorphous Ta₂O₅ with 4.7 OH per nm²", "what_changes": "the precursor"}], "method": {"slab": "The slab was cut from a glass that the learned potential PET-MAD-S 1.6 quenched from the melt, and that r²SCAN+rVV10 relaxed to zero stress. Its lower part is held, and carries three split water molecules. That potential placed the water, and annealed the slab, and r²SCAN+rVV10 then chose among several forms. For this record DFT relaxed all but the 49 held atoms of the slab's 102 (Ta₂₄H₁₂O₆₆), in a periodic cell of 11.13 by 11.42 Å at 92° (1.27 nm²) that is 30 Å high.", "dft": "Plane-wave PAW DFT, with a cutoff of 540 eV (around which the plane waves fade out), the Γ point alone, Gaussian smearing of 0.01 eV and a dipole correction. Each gas is one molecule in a box, at the same cutoff. Structures were converged on r²SCAN+rVV10's own forces, to 0.03 eV/Å unless a doubt says otherwise, by our optimiser, in which a learned potential only chooses the next point. Each energy is then a single point with a search for lower electronic states, magnetic ones included. The values in HSE06-D3(BJ), optB88-vdW, rev-vdW-DF2 and ωB97M-V are such single points on r²SCAN+rVV10's structures, and not those methods' own minima or saddles.", "search_for_poses": "Poses of the whole molecule were proposed by the learned potential PET-MAD-S 1.6.0 and another learned potential, from 208 starts and by brief heating. DFT relaxed 6 of the lowest. The bound state is the lowest that stayed whole, of those and of the reactions' own starts, and a lower one may exist.", "search_for_reactions": "The sorts of reaction were chosen by rule, from the molecule's groups and the face's sites. Each was searched with the potential PET-MAD (PET-MAD-S 1.6, learned from r²SCAN without spin), with D3(BJ) added, from many docked starts at a few sites of each kind and from the lowest poses, by climbing from half-made bonds and by driving them. A second search with a learned potential proposed further paths. DFT followed the likeliest paths of the likeliest sorts, going by their tops and by how firmly their products are held. A product is its own path's, and a lower one may lie at another site. A saddle has a negative curvature in DFT, and was followed down on both sides. No barrier was searched for between the gas, the bound state and a path's own start. A lower path, or another reaction altogether, may exist.", "warnings": "The optimiser's points go through the program's interface for dynamics, which can warn of a trajectory's energy whenever the search jumps to an unrelated structure. A real change of electronic state at a given structure shows against its single point, and is then listed as a doubt.", "states": "All of these are r²SCAN+rVV10's, unless a key names another method. An atom's number is its place in the cell, and a bonded neighbour is any atom within about 1.3 times the sum of the covalent radii, which at a saddle can be a mere contact. Energies count from the surface before the step, with any arriving gas far away. An imaginary wavenumber is from DFT's curvature along a direction that the optimiser's model gave, so its size is a lower limit. A slab's gap and edges are those of the whole thin slab at its k-points, surface states and underside included, so they aren't the material's own. Where a molecule has no bound empty level, its LUMO is a state of its box. The dipole is the whole cell's, and is positive where its positive end is on top. Lists of vibrations hold the other atoms still, and so can give a smaller imaginary one. Positions are those of the molecule and the atoms that hold it, with the vacuum along +z."}, "known_errors": ["This method's transition states missed our check against measurements: r²SCAN+rVV10 put 18 of 19, mostly of small molecules on silicon and metals, lower against the gas than experiments do, and was off by 0.38 eV on average (76% of their mean size, or 3.7 decades in a rate at 250 °C), and rev-vdW-DF2 by 0.30 eV (59%). A second check judged r²SCAN+rVV10's mean errors by pass marks that we fixed beforehand. Its measurements are mostly of small molecules, and its desorptions mostly of weakly bound ones, near 200 K. The 55 free-energy barriers to desorption from metals were 22% off, mostly too high, which passes, but is no better than guessing one value for all (rev-vdW-DF2 was 30% off, mostly too low, and misses). Without Au and Ag r²SCAN+rVV10's error is 32%, which would miss. The 31 on bare oxides and graphite were 18% off, which passes (rev-vdW-DF2 was 29% off, and misses). The 20 prefactors of desorption were 1.5 decades off, mostly too high, which only just passes, but is no better than guessing one value for all. The 16 free-energy barriers to a first reaction on metals were 26% off, mostly too low, which misses (rev-vdW-DF2 was 26% off, mostly too low, and misses). The 14 free-energy barriers to a layer's decomposition on metals were 51% off, mostly too high, which misses, and is no better than guessing one value for all (rev-vdW-DF2 was 50% off, and misses). The worst was four times too high, in a perfect layer that left its fragments no free site, and 3 more layers gave no value. The 10 chances that a precursor reacts at a collision were 4.2 decades off, too high in 8, which misses, and is no better than guessing one value for all (rev-vdW-DF2 was 4.0 decades off, too high in 8, and misses). About half of those references are our estimates from the dose that saturates a face, whereas the calculation is for its best site. The 12 chances that H₂ or CH₄ reacts at a collision with a metal were 1.6 decades off, too high in 12, which passes (rev-vdW-DF2 was 1.0 decades off, too high in 10, and passes). The 43 full layers' densities were 27% off, which misses. On metals the outcome was right for 42 of 43 molecules that react on heating, and 18 of 27 that leave whole, which misses. Another 5 of its slowest cases hadn't ended. No rate was checked for a precursor of Mo, Ru or Hf, on a native oxide, or for any precursor on a layer.", "In r²SCAN+rVV10, 39 bound states moved by 0.02 eV on average (1% of the binding), and by 0.2 eV at most. The tops of 34 fastest reactions moved by 0.11 eV (11% of the barrier): four were lower by 0.1 to 0.5 eV, and three were higher, the worst by 0.8 and 1.2 eV. Once a slower reaction's top fell by 0.5 eV, which made it the fastest. Both searches share their potentials and their rules for sites, so they can miss the same path.", "Outside the rates, energies are electronic ones, extrapolated to no smearing, with no zero-point, thermal or entropy terms and no spin–orbit coupling. They hold for this slab and coverage, and the slab's size wasn't varied for this case.", "The face is one ideal slab, without steps, defects or impurities other than any that its description names, and it carries one such molecule in each cell.", "These are calculated steps on ideal slabs, and no forecast of whether or where a film grows, even where the methods agree. A rule that we built on such steps called 22 of 50 published cases of selective deposition rightly (44%), where always saying “no selectivity” gets 25.", "The Ta₂O₅ slab isn't in its lowest form. The values here count from the slab as it was prepared, unless they say otherwise."], "doubts": ["This is one patch of 1.3 nm² of one glass, whose sites differ from each other and from other patches'."], "binding": {"value": {"quantity": "adsorption energy, which is negative where it binds. With its sign turned it's the barrier to desorption, if none lies in the way of adsorption", "eV": {"r²SCAN+rVV10": -2.21, "HSE06-D3(BJ)": -2.33, "optB88-vdW": -2.1, "rev-vdW-DF2": -1.84, "ωB97M-V": -2.36}, "agreement": "The slab's 5 methods with dispersion agree on the sign, and span 0.52 eV, or 24% of r²SCAN+rVV10's value."}, "relaxed_poses_above_the_lowest_in_r²SCAN+rVV10_eV": "0.00, 0.00, 0.30, 0.34, 0.35, 0.60. These are the relaxations' own energies, before any search for a lower magnetic state.", "held_by": "2 bonds between its Hf and the face's O, 1 bond between its Cl and the face's Ta and 2 hydrogen bonds between its Cl and the face's H", "shortest_distances_Å": {"its Hf to the face's O": 2.13, "its Cl to the face's Ta": 2.62, "its Cl to the face's H": 2.24}, "its_most_stretched_bond": "Hf–Cl, by 11%", "states": {"the surface alone": {"bonded_neighbours_Å": {"O81": "Ta74 1.86, Ta76 2.01", "O97": "H98 0.96, Ta76 1.98"}, "bader_charges_e": {"O81": -1.19, "O97": -1.21}, "gap_eV": {"r²SCAN+rVV10": 3.77, "HSE06-D3(BJ)": 4.87}, "band_edges_from_the_vacuum_eV": {"r²SCAN+rVV10": {"highest_filled": -6.63, "lowest_empty": -2.87}, "HSE06-D3(BJ)": {"highest_filled": -7.41, "lowest_empty": -2.54}}, "dipole_e_Å": 0.37}, "the free molecule": {"bonded_neighbours_Å": {"Hf103": "Cl107 2.30, Cl104 2.30, Cl106 2.30, Cl105 2.30"}, "bader_charges_e": {"Hf103": 2.39}, "homo_lumo_gap_eV": {"r²SCAN+rVV10": 5.88, "HSE06-D3(BJ)": 6.82}}, "the bound molecule": {"bonded_neighbours_Å": {"O81": "Ta74 1.96, Ta76 2.12, Hf103 2.18", "O97": "H98 0.96, Ta76 2.12, Hf103 2.13", "Hf103": "O97 2.13, O81 2.18, Cl105 2.34, Cl104 2.40, Cl106 2.41, Cl107 2.56"}, "bader_charges_e": {"O81": -1.29, "O97": -1.28, "Hf103": 2.57, "sum over the atoms from the gas": -0.06}, "gap_eV": {"r²SCAN+rVV10": 3.64, "HSE06-D3(BJ)": 4.58}, "dipole_e_Å": -0.66}}, "vibrations": {"method": "r²SCAN+rVV10, harmonic, with imaginary wavenumbers written as negative", "moving_atoms": "HCl4HfO2", "zero_point_energy_less_the_reactants_eV": 0.04, "wavenumbers_per_cm": [3812, 820, 670, 487, 442, 422, 354, 343, 324, 310, 301, 249, 215, 198, 174, 147, 137, 115, 105, 88, 76, 75, 52, 40]}, "positions_Å": "Ta72 8.04 3.80 16.11; Ta74 9.59 7.03 14.11; Ta76 12.87 5.81 14.01; O81 11.21 6.55 15.09; O97 13.07 5.27 16.06; H98 13.88 4.98 16.48; Hf103 11.58 6.25 17.22; Cl104 12.38 8.51 17.20; Cl105 12.81 5.63 19.12; Cl106 9.47 7.11 18.01; Cl107 10.42 3.97 17.19"}, "reactions": [{"sort": "exchange of its Cl with the face's O–H", "equation": "O–H* + HfCl₄ → O–HfCl₃* + HCl", "reacting_bonds": {"where_the_path's_search_began": "at an OH bonded to one Ta, with that group's own hydrogen", "bonds_to_form": ["H101–Cl104", "Hf103–O100"], "bonds_to_break": ["O100–H101"], "bonds_free_to_break_or_stay": ["Hf103–Cl104"]}, "outcome": "One saddle was found on the path. Another proposed path has a saddle 0.28 eV lower in r²SCAN+rVV10, but was passed over, as its product was poorer or its other stages higher or not found.", "doubts": ["Some of these results are doubtful; see the notes after them."], "values": [{"quantity": "barrier, from the bound molecule to the highest saddle", "eV": {"r²SCAN+rVV10": 0.83, "HSE06-D3(BJ)": 0.78, "optB88-vdW": 0.76, "rev-vdW-DF2": 0.7, "ωB97M-V": 0.99}, "agreement": "The slab's 5 methods with dispersion span 0.29 eV, or 35% of r²SCAN+rVV10's value."}, {"quantity": "energy of the highest saddle, from the reactants apart", "eV": {"r²SCAN+rVV10": -1.38, "optB88-vdW": -1.33, "rev-vdW-DF2": -1.14, "ωB97M-V": -1.37}}, {"quantity": "reaction energy with all the products on the surface, from the reactants apart", "eV": {"r²SCAN+rVV10": -1.77, "HSE06-D3(BJ)": -2.03, "optB88-vdW": -1.76, "rev-vdW-DF2": -1.53, "ωB97M-V": -1.86}, "agreement": "The slab's 5 methods with dispersion agree on the sign, and span 0.50 eV, or 28% of r²SCAN+rVV10's value."}, {"quantity": "reaction energy with the by-product in the gas, from the reactants apart", "eV": {"r²SCAN+rVV10": -1.47, "HSE06-D3(BJ)": -1.6, "optB88-vdW": -1.43, "rev-vdW-DF2": -1.23, "ωB97M-V": -1.63}, "agreement": "The slab's 5 methods with dispersion agree on the sign, and span 0.40 eV, or 27% of r²SCAN+rVV10's value."}, {"quantity": "desorption energy of the by-product, which includes the surface's relaxation afterwards, with no barrier searched for", "eV": {"r²SCAN+rVV10": 0.3, "HSE06-D3(BJ)": 0.43, "optB88-vdW": 0.33, "rev-vdW-DF2": 0.3, "ωB97M-V": 0.23}, "agreement": "The slab's 5 methods with dispersion agree on the sign, and span 0.20 eV, or 67% of r²SCAN+rVV10's value."}], "states": [{"state": "the path's start", "is": "a minimum", "energy_eV": -1.84, "lengths_Å": {"H101–Cl104": 2.41, "Hf103–O100": 2.2, "O100–H101": 0.97, "Hf103–Cl104": 2.46}, "bonded_neighbours_Å": {"O100": "H101 0.97, Ta83 2.07, Hf103 2.20", "H101": "O100 0.97", "Hf103": "O100 2.20, O97 2.25, Cl106 2.35, Cl105 2.39, Cl107 2.45, Cl104 2.46", "Cl104": "Hf103 2.46"}, "bader_charges_e": {"O100": -1.28, "H101": 0.61, "Hf103": 2.57, "Cl104": -0.7, "sum over the atoms from the gas": -0.13}, "gap_eV": {"r²SCAN+rVV10": 2.69, "HSE06-D3(BJ)": 3.6}, "dipole_e_Å": -0.96, "other_bonds_since_the_reactants": "O97–Hf103 formed"}, {"state": "the saddle", "is": "a saddle", "energy_eV": -1.38, "lengths_Å": {"H101–Cl104": 1.44, "Hf103–O100": 2.04, "O100–H101": 1.37, "Hf103–Cl104": 2.89}, "angles_deg": {"O100–H101–Cl104": 152, "Hf103–Cl104–H101": 56, "H101–O100–Hf103": 87, "Cl104–Hf103–O100": 65}, "imaginary_wavenumber_per_cm": 369, "bonded_neighbours_Å": {"O100": "Ta83 1.95, Hf103 2.04", "H101": "Cl104 1.44", "Hf103": "O100 2.04, O97 2.21, Cl105 2.34, Cl106 2.35, Cl107 2.44, Cl104 2.89", "Cl104": "H101 1.44, Hf103 2.89"}, "bader_charges_e": {"O100": -1.24, "H101": 0.48, "Hf103": 2.56, "Cl104": -0.55}, "gap_eV": {"r²SCAN+rVV10": 3.33, "HSE06-D3(BJ)": 4.26}, "dipole_e_Å": -0.75, "other_bonds_since_the_reactants": "O97–Hf103 formed"}, {"state": "the path's end", "is": "a minimum", "energy_eV": -1.77, "lengths_Å": {"H101–Cl104": 1.31, "Hf103–O100": 1.96, "O100–H101": 3.41, "Hf103–Cl104": 4.9}, "bonded_neighbours_Å": {"O100": "Ta83 1.90, Hf103 1.96", "H101": "Cl104 1.31", "Hf103": "O100 1.96, O97 2.10, Cl105 2.31, Cl106 2.39, Cl107 2.50", "Cl104": "H101 1.31"}, "bader_charges_e": {"O100": -1.21, "H101": 0.36, "Hf103": 2.57, "Cl104": -0.39}, "gap_eV": {"r²SCAN+rVV10": 3.8, "HSE06-D3(BJ)": 4.85}, "dipole_e_Å": -0.47, "other_bonds_since_the_reactants": "O97–Hf103 formed"}, {"state": "the surface after the step", "is": "a minimum", "lengths_Å": {"Hf103–O100": 1.94}, "bonded_neighbours_Å": {"O100": "Ta83 1.92, Hf103 1.94", "Hf103": "O100 1.94, O97 2.12, O81 2.23, Cl105 2.34, Cl106 2.40, Cl107 2.98"}, "bader_charges_e": {"O100": -1.2, "Hf103": 2.6}, "gap_eV": {"r²SCAN+rVV10": 3.75, "HSE06-D3(BJ)": 4.73}, "band_edges_from_the_vacuum_eV": {"r²SCAN+rVV10": {"highest_filled": -7.74, "lowest_empty": -4.0}, "HSE06-D3(BJ)": {"highest_filled": -8.42, "lowest_empty": -3.69}}, "dipole_e_Å": -0.41, "other_bonds_since_the_reactants": "Ta72–Cl107, O81–Hf103 and O97–Hf103 formed, and Hf103–Cl107 parted"}, {"state": "the leaving gas", "is": "a molecule of HCl", "lengths_Å": {"H101–Cl104": 1.28}, "bonded_neighbours_Å": {"H101": "Cl104 1.28", "Cl104": "H101 1.28"}, "bader_charges_e": {"H101": 0.29, "Cl104": -0.29}, "homo_lumo_gap_eV": {"r²SCAN+rVV10": 7.77, "HSE06-D3(BJ)": 8.29}}], "vibrations_at_its_top": {"method": "r²SCAN+rVV10, harmonic, with imaginary wavenumbers written as negative", "moving_atoms": "H2Cl4HfO2", "zero_point_energy_less_the_reactants_eV": -0.1, "wavenumbers_per_cm": [3713, 1407, 960, 813, 736, 620, 508, 475, 360, 351, 338, 325, 293, 211, 173, 145, 136, 114, 104, 102, 92, 76, 66, 48, 43, 29, -340]}, "positions_Å": {"the saddle": "Ta83 4.03 8.50 15.12; O97 2.18 5.28 15.90; O100 3.22 7.85 16.77; H101 1.98 8.40 17.02; Hf103 2.59 6.23 17.84; Cl104 0.63 8.32 17.50; Cl105 4.52 4.91 17.97; Cl106 2.87 7.20 19.97; Cl107 0.70 4.81 18.44", "the surface after the step": "Ta72 -3.06 3.88 16.06; O81 0.24 6.86 14.98; Ta83 3.92 8.48 15.16; O97 2.03 5.24 15.85; O100 2.79 7.90 16.60; Hf103 1.22 6.83 16.99; Cl105 1.79 5.99 19.09; Cl106 -0.46 8.44 17.56; Cl107 -0.74 4.59 17.10"}, "notes_on_the_results": {"doubts": ["By the surface after the step, Ta72–Cl107, O81–Hf103 and O97–Hf103 formed, and Hf103–Cl107 parted too. The energies include that."]}}, {"sort": "scission of its Hf–Cl bond", "equation": "HfCl₄ → HfCl₃* + Cl*", "reacting_bonds": {"where_the_path's_search_began": "with the molecule's Hf brought to an O atom bonded to two Ta, and its Cl to a Ta atom bonded to six O, across the bond between those", "bonds_to_form": ["Hf103–O81", "Cl106–Ta74"], "bonds_to_break": ["Hf103–Cl106"], "bonds_free_to_break_or_stay": ["O81–Ta74"]}, "outcome": "One saddle was found on the path.", "doubts": ["Some of these results are doubtful; see the notes after them."], "values": [{"quantity": "barrier, from the bound molecule to the highest saddle", "eV": {"r²SCAN+rVV10": 0.66, "HSE06-D3(BJ)": 0.66, "optB88-vdW": 0.76, "rev-vdW-DF2": 0.72, "ωB97M-V": 0.66}, "agreement": "The slab's 5 methods with dispersion span 0.10 eV, or 15% of r²SCAN+rVV10's value."}, {"quantity": "energy of the highest saddle, from the reactants apart", "eV": {"HSE06-D3(BJ)": -1.68, "optB88-vdW": -1.33, "rev-vdW-DF2": -1.12, "ωB97M-V": -1.71}}, {"quantity": "reaction energy with all the products on the surface, from the reactants apart", "eV": {"r²SCAN+rVV10": -2.2, "HSE06-D3(BJ)": -2.33, "optB88-vdW": -1.93, "rev-vdW-DF2": -1.75, "ωB97M-V": -2.3}, "agreement": "The slab's 5 methods with dispersion agree on the sign, and span 0.58 eV, or 26% of r²SCAN+rVV10's value."}], "states": [{"state": "the saddle", "is": "a saddle", "lengths_Å": {"Hf103–O81": 2.19, "Cl106–Ta74": 2.62, "Hf103–Cl106": 2.95, "O81–Ta74": 1.98}, "angles_deg": {"Cl106–Hf103–O81": 61, "Ta74–O81–Hf103": 127, "Hf103–Cl106–Ta74": 84, "O81–Ta74–Cl106": 70}, "imaginary_wavenumber_per_cm": 66, "bonded_neighbours_Å": {"Ta74": "O51 1.82, O81 1.98, O71 2.00, O75 2.03, O63 2.18, O44 2.35, Cl106 2.62", "O81": "Ta74 1.98, Ta76 2.03, Hf103 2.19", "Hf103": "O81 2.19, O100 2.20, O97 2.34, Cl105 2.36, Cl107 2.37, Cl104 2.49, Cl106 2.95", "Cl106": "Ta74 2.62, Ta62 3.09, Hf103 2.95"}, "bader_charges_e": {"Ta74": 2.97, "O81": -1.29, "Hf103": 2.58, "Cl106": -0.66, "sum over the atoms from the gas": -0.02}, "gap_eV": {"r²SCAN+rVV10": 3.21, "HSE06-D3(BJ)": 4.13}, "dipole_e_Å": -0.61, "other_bonds_since_the_reactants": "Ta62–Cl106, O97–Hf103 and O100–Hf103 formed"}, {"state": "the path's end", "is": "a minimum", "energy_eV": -2.2, "lengths_Å": {"Hf103–O81": 2.2, "Cl106–Ta74": 2.58, "Hf103–Cl106": 3.63, "O81–Ta74": 2.0}, "bonded_neighbours_Å": {"Ta74": "O51 1.81, O81 2.00, O71 2.04, O75 2.06, O63 2.13, O44 2.36, Cl106 2.58", "O81": "Ta74 2.00, Ta76 2.05, Hf103 2.20", "Hf103": "O97 2.13, O100 2.14, O81 2.20, Cl105 2.35, Cl107 2.43, Cl104 2.45", "Cl106": "Ta74 2.58, Ta62 2.62"}, "bader_charges_e": {"Ta74": 2.94, "O81": -1.27, "Hf103": 2.61, "Cl106": -0.62, "sum over the atoms from the gas": 0.01}, "gap_eV": {"r²SCAN+rVV10": 3.46, "HSE06-D3(BJ)": 4.41}, "dipole_e_Å": -0.47, "other_bonds_since_the_reactants": "Ta57–O71, Ta62–Cl106, O75–Ta76, O97–Hf103 and O100–Hf103 formed"}], "notes_on_the_results": {"doubts": ["Its top has no imaginary vibration among the atoms that were moved, so it's very flat, or needs more of the face to move."]}}], "rates": {"about": "Rates are by transition-state theory, from each named method's energies on r²SCAN+rVV10's structures, with a value for each temperature. The spread is the range of the methods' logarithms. rev-vdW-DF2 and optB88-vdW are close kin, so their agreement shows little. Gases are ideal, with their translation, rigid rotation, symmetry number and spin. Calculated vibrations are r²SCAN+rVV10's harmonic ones, of the whole molecule and of the surface's light atoms that it engages. A small imaginary one counts as real, and any under 50 cm⁻¹ is raised to that. Estimated vibrations come from a rule of ours, which turns a gas's rigid motions into soft vibrations and is fitted to calculated ones, so their prefactors are only typical ones. On 919 calculated states, most of them outside that fit, it misses the free energy's thermal part by 12% on average (about 13-fold in a rate at 280 °C), and by far more with bulky ligands, so it's shifted to match a like calculated state where there is one. Every site is taken to cover 0.2 nm², to match the calculated one, to ignore its neighbours and to trap each molecule that strikes it while it's empty. Desorption follows from that by detailed balance. “At once” marks a constant over kT/h, about 10¹³ s⁻¹, where this theory fails and no spread is given. A reaction's rate is how fast an unreacted site is converted for good, if that were its only reaction. A product can fall back until its by-product leaves, or until a further step uses it up, which is assumed to take a second. Only the time that a site spends unreacted is counted, so a rate can exceed that step's. The rate includes the wait for a molecule, so it can't exceed the collisions, and methods that all reach that limit may still differ on the barrier. Tunnelling, other conformers and a weakly bound molecule's free gliding are left out, so the spread isn't the whole error. These are single steps on an ideal face, and not rates of growth.", "celsius": [150, 250, 350, 450], "gas_pressure_Pa": 10, "log10_collisions_with_a_site_per_second": [4.2, 4.1, 4.1, 4.0], "the_whole_molecule": {"vibrations": "calculated", "entropy_of_adsorption_J_per_mol_K_at_250_C_and_1_bar": -192, "desorption": {"log10_rate_constant_per_second": {"r²SCAN+rVV10": [-7.1, -2.3, 0.9, 3.2], "rev-vdW-DF2": [-2.7, 1.3, 3.9, 5.8], "optB88-vdW": [-5.7, -1.2, 1.9, 4.0], "HSE06-D3(BJ)": [-8.6, -3.5, -0.1, 2.4], "ωB97M-V": [-8.9, -3.8, -0.3, 2.2], "spread": [6.2, 5.1, 4.2, 3.6]}}, "log10_share_of_sites_taken_if_it_did_not_react": {"r²SCAN+rVV10": [0.0, 0.0, 0.0, -0.1], "rev-vdW-DF2": [0.0, 0.0, -0.2, -1.8], "optB88-vdW": [0.0, 0.0, 0.0, -0.3], "HSE06-D3(BJ)": [0.0, 0.0, 0.0, 0.0], "ωB97M-V": [0.0, 0.0, 0.0, 0.0], "spread": [0.0, 0.0, 0.2, 1.8]}}, "reactions": [{"equation": "O–H* + HfCl₄ → O–HfCl₃* + HCl", "vibrations": "calculated and estimated", "over_its_transition_state_from_the_bound_molecule": {"log10_rate_constant_per_second": {"r²SCAN+rVV10": [5.1, 6.7, 7.8, 8.6], "rev-vdW-DF2": [6.7, 8.0, 8.9, 9.5], "optB88-vdW": [6.0, 7.4, 8.4, 9.1], "HSE06-D3(BJ)": [5.8, 7.3, 8.3, 9.0], "ωB97M-V": [3.2, 5.2, 6.5, 7.5], "spread": [3.5, 2.8, 2.4, 2.0]}}, "log10_reverse_rate_constant_per_second": {"r²SCAN+rVV10": [8.0, 9.0, 9.6, 10.1], "rev-vdW-DF2": [8.1, 9.0, 9.7, 10.2], "optB88-vdW": [7.6, 8.6, 9.4, 9.9], "HSE06-D3(BJ)": [7.1, 8.3, 9.1, 9.6], "ωB97M-V": [6.9, 8.1, 8.9, 9.5], "spread": [1.2, 0.9, 0.8, 0.7]}, "desorption_of_its_by_product": {"log10_rate_constant_per_second": {"r²SCAN+rVV10": [12.1, 12.8, "at once", "at once"], "rev-vdW-DF2": [12.2, 12.8, "at once", "at once"], "optB88-vdW": [11.7, 12.4, 12.9, "at once"], "HSE06-D3(BJ)": [10.5, 11.5, 12.1, 12.6], "ωB97M-V": [12.9, "at once", "at once", "at once"], "spread": [2.4, null, null, null]}}, "log10_chance_that_a_colliding_molecule_reacts_before_it_leaves": {"r²SCAN+rVV10": [0.0, 0.0, 0.0, 0.0], "rev-vdW-DF2": [0.0, 0.0, 0.0, 0.0], "optB88-vdW": [0.0, 0.0, 0.0, 0.0], "HSE06-D3(BJ)": [0.0, 0.0, 0.0, 0.0], "ωB97M-V": [0.0, 0.0, 0.0, 0.0], "spread": [0.0, 0.0, 0.0, 0.0]}, "log10_rate_per_site_per_second_if_it_were_the_only_reaction": {"r²SCAN+rVV10": [4.1, 4.1, 4.1, 4.0], "rev-vdW-DF2": [4.2, 4.1, 4.1, 4.0], "optB88-vdW": [4.1, 4.1, 4.1, 4.0], "HSE06-D3(BJ)": [4.1, 4.1, 4.1, 4.0], "ωB97M-V": [3.2, 4.1, 4.1, 4.0], "spread": [1.0, 0.0, 0.0, 0.0]}}, {"equation": "HfCl₄ → HfCl₃* + Cl*", "note": "By r²SCAN+rVV10 at 150 °C its product mostly falls back, so its rate rests on the assumed further step, and would be higher if that is quicker.", "vibrations": "calculated and estimated", "over_its_transition_state_from_the_bound_molecule": {"log10_rate_constant_per_second": {"r²SCAN+rVV10": [6.6, 7.9, 8.8, 9.5], "rev-vdW-DF2": [5.9, 7.3, 8.3, 9.0], "optB88-vdW": [5.3, 6.9, 7.9, 8.7], "HSE06-D3(BJ)": [6.6, 7.9, 8.8, 9.5], "ωB97M-V": [6.6, 7.9, 8.8, 9.5], "spread": [1.3, 1.0, 0.9, 0.8]}}, "log10_rate_per_site_per_second_if_it_were_the_only_reaction": {"r²SCAN+rVV10": [-1.0, -1.0, -1.0, -1.1], "rev-vdW-DF2": [-1.9, -1.7, -1.8, -3.3], "optB88-vdW": [-2.8, -2.4, -2.2, -2.3], "HSE06-D3(BJ)": [-0.9, -0.9, -0.9, -0.9], "ωB97M-V": [-1.6, -1.5, -1.4, -1.3], "spread": [1.9, 1.5, 1.3, 2.4]}}]}, "run_times": ["placing of the adsorbate's starts, by geometry alone: 3 s on 4 vCPUs (Intel Xeon).", "relaxations with a learned potential, and not DFT, 2 runs (107 atoms): 2 to 29 s each on one shared H100.", "anneals by molecular dynamics, and relaxations with a learned potential, and not DFT, 3 runs (105 to 107 atoms): 49 to 80 s each on one shared H100.", "search for poses with the learned potential PET-MAD-S 1.6.0 and D3 (107 atoms): 1,099 s on 16 vCPUs (AMD EPYC).", "r²SCAN+rVV10 relaxation, with the learned potential PET-MAD choosing the steps, 12 runs (102 to 107 atoms): 42 to 210 s each on 16 vCPUs (AMD EPYC).", "r²SCAN+rVV10 single point, with a search for lower electronic states, 13 runs (102 to 107 atoms): 86 to 166 s each on 16 vCPUs (AMD EPYC).", "r²SCAN+rVV10 relaxation of a molecule in the DFT code, with the learned potential PET-MAD choosing the steps, 2 runs (2 to 5 atoms): 19 s each on 8 vCPUs (AMD EPYC).", "r²SCAN+rVV10 single point of a molecule in the DFT code, with a search for lower electronic states, 2 runs (2 to 5 atoms): 19 to 35 s each on 8 vCPUs (AMD EPYC).", "search for the step's paths with the learned potential PET-MAD and D3(BJ), 2 runs (107 atoms): 3,182 to 4,775 s each on 16 vCPUs (AMD EPYC, Intel Xeon).", "first guesses at the step's saddles with the learned potential PET-MAD and D3(BJ), 2 runs (107 atoms): 211 to 298 s each on 16 vCPUs (AMD EPYC, Intel Xeon).", "searches for saddles and their ends with a learned potential, and not DFT, 6 runs (107 atoms): 37 to 401 s each on one shared H100.", "turning groups about their bonds, with no energies, 2 runs: 3 s each on 4 vCPUs (AMD EPYC).", "checks of the proposed structures with the learned potential PET-MAD and D3(BJ), 2 runs (107 atoms): 486 to 544 s each on 8 vCPUs (AMD EPYC).", "r²SCAN+rVV10 search for saddles and their ends in the DFT code, with the learned potential PET-MAD choosing the steps, 2 runs (107 atoms): 1,815 to 1,902 s each on 16 vCPUs (AMD EPYC).", "rev-vdW-DF2 single point of a molecule in the DFT code, with a search for lower electronic states, 2 runs (2 to 5 atoms): 22 to 25 s each on 8 vCPUs (AMD EPYC).", "optB88-vdW single point of a molecule in the DFT code, with a search for lower electronic states, 2 runs (2 to 5 atoms): 20 to 25 s each on 8 vCPUs (AMD EPYC).", "HSE06-D3(BJ) single point of a molecule in the DFT code, with a search for lower electronic states, 2 runs (2 to 5 atoms): 19 to 31 s each on 8 vCPUs (AMD EPYC).", "ωB97M-V single point of a molecule in the DFT code, with a search for lower electronic states, 2 runs (2 to 5 atoms): 49 to 54 s each on 8 vCPUs (AMD EPYC).", "rev-vdW-DF2 single point, with a search for lower electronic states, 2 runs (102 to 107 atoms): 47 to 80 s each on 16 vCPUs (AMD EPYC).", "optB88-vdW single point, with a search for lower electronic states, 2 runs (102 to 107 atoms): 76 to 80 s each on 16 vCPUs (AMD EPYC).", "HSE06-D3(BJ) single point, with a search for lower electronic states, 2 runs (102 to 107 atoms): 19 to 21 s each on one H200.", "ωB97M-V single point, with a search for lower electronic states, 2 runs (102 to 107 atoms): 45 to 47 s each on one H200.", "rev-vdW-DF2 single points on 3 structures in the DFT code, with a search for lower electronic states (107 atoms): 230 s on 16 vCPUs (AMD EPYC).", "optB88-vdW single points on 3 structures in the DFT code, with a search for lower electronic states (107 atoms): 209 s on 16 vCPUs (AMD EPYC).", "HSE06-D3(BJ) single points on 3 structures in the DFT code, with a search for lower electronic states (107 atoms): 57 s on one H100.", "ωB97M-V single points on 3 structures in the DFT code, with a search for lower electronic states (107 atoms): 119 s on one H200.", "rev-vdW-DF2 single points on 4 structures in the DFT code, with a search for lower electronic states (107 atoms): 288 s on 16 vCPUs (AMD EPYC).", "optB88-vdW single points on 4 structures in the DFT code, with a search for lower electronic states (107 atoms): 257 s on 16 vCPUs (AMD EPYC).", "HSE06-D3(BJ) single points on 4 structures in the DFT code, with a search for lower electronic states (107 atoms): 81 s on one H100.", "ωB97M-V single points on 4 structures in the DFT code, with a search for lower electronic states (107 atoms): 181 s on one H100.", "r²SCAN+rVV10 force constants by finite differences in the DFT code, 8 runs (102 to 107 atoms): 269 to 1,158 s each on 16 vCPUs (AMD EPYC).", "r²SCAN+rVV10 force constants by finite differences in the DFT code (5 atoms): 127 s on 8 vCPUs (AMD EPYC)."]}